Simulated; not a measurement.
{"material": "RhIn on SiGe(001)", "family": "metallic compounds on silicon and germanium", "design": {"semiconductor": "SiGe", "face": "(001)", "contact": "RhIn"}, "name": "RhIn on SiGe(001)", "semiconductor": "SiGe", "semiconductor_face": "(001)", "contact": "RhIn", "contact_structure": "relaxed from COD 1539275", "contact_space_group": "Pm-3m", "spin": "none, so any magnetic order is left out", "terminating_element": null, "segregated_element": null, "method": "Periodic cells of alternating semiconductor and contact, each with two interfaces and its own orientation of the contact, which takes the strain. The learned potential PET-MAD chose each cell's endings and arrangement. Our DFT code then relaxed all but the semiconductor's middle in r²SCAN (PAW, 480 eV). A barrier joins r²SCAN's Fermi level to the bulk's HSE06 band edges through the electrostatic potential in that middle, with spin–orbit coupling in the valence edge. It and the interface energy are means of the cell's two interfaces. The interface energy is against the bulk semiconductor and the strained contact, whose strain energy is the learned potential's, at the chemical potentials given, which are in the middle of any range that is left free, and against the pure element for any added atoms. That with no reservoir has each cell at the potentials that favour it least, of those that the two crystals allow. A relaxation has settled once its forces are under 0.12 eV/Å and the next step promises under 0.03 eV, or once they are under 0.35 eV/Å and two steps have gained under 0.03 eV.", "check_against_measurements": {"summary": "This method failed its comparison with measurements on such contacts. Against published barriers of 12 compound contacts on Si and Ge, half of them sputtered nitrides and most with one reading, it was 0.30 eV off (root mean square). The difference between two contacts was 0.36 eV off, which is worse than the 0.26 eV of predicting none, and had the right sign in only 7 of 18 pairs that differ by 0.2 eV or more. Three of the nitrides, including the worst miss, had an amorphous layer at the interface, which the calculation lacks, but it fails without them too. SiGe and interface energies are unchecked. So these values are this method's, and aren't known to be a real contact's.", "properties": {}}, "notes": ["every interface is clean and at 0 K; the search lets the outer 3 to 4 Å of each crystal mix, which for a reactive metal can take up most or all of the contact, as that may be only 11 Å thick", "the search is short and can miss the lowest arrangement, and the barriers have no image lowering or band bending", "the k-mesh is shifted to leave out the zone's centre, so states at a band's very edge aren't sampled; a negative barrier means that the Fermi level lies in the band, and its size is rough", "VASP supplied the band edges' small steps from the k-mesh to the true extrema, and the spin–orbit shift", "SiGe is an ordered crystal, which stands for the alloy with equal parts"], "caution": "Some of these results are doubtful; see the notes after them.", "electron_barrier_eV": 0.77, "hole_barrier_eV": 0.27, "hse06_band_gap_eV": 1.03, "interface_energy_J_per_m2": 0.12, "interface_energy_with_no_reservoir_J_per_m2": 0.54, "values_are": "means over the cells", "cells_without_a_result": 0, "barrier_standard_error_eV": 0.1, "barrier_standard_error_is": "from the 0.14 eV by which such a contact's cells usually scatter", "chemical_potentials_against_the_elements_eV": {"Si": 0.01, "Ge": 0.01, "Rh": -0.52, "In": -0.52}, "cells": [{"contact_face": "(100)", "contact_strains_percent": [-3.3, -3.3], "area_angstrom2": 76.9, "formula": "Ge45In32Rh42Si49", "electron_barrier_eV": 0.77, "hole_barrier_eV": 0.27, "interface_energy_J_per_m2": -0.02, "rough_electron_barriers_at_the_semiconductors_upper_and_lower_faces_from_the_field_in_its_middle_eV": [0.84, 0.69], "k_mesh": [4, 4, 1], "largest_force_eV_per_angstrom": 0.113, "relaxation_settled": true, "thickest_mixed_layer_angstrom": 1.5, "contact_atoms": 74, "contact_atoms_over_3.6_angstrom_from_the_semiconductors": 41, "structure_from_the_learned_potential": {"lattice_angstrom": [[3.921, 7.841, 0.0], [-7.841, 3.921, 0.0], [-4.531, -1.893, 41.14]], "species": ["In", "In", "In", "In", "In", "In", "In", "In", "Rh", "Rh", "Rh", "Rh", "Si", "Rh", "Si", "Rh", "Si", "Si", "Si", "Rh", "Si", "Rh", "Rh", "Ge", "Ge", "Ge", "Ge", "Ge", "Si", "Si", "Si", "Si", "Si", "Ge", "Ge", "Ge", "Ge", "Ge", "Si", "Si", "Si", "Si", "Si", "Ge", "Ge", "Ge", "Ge", "Ge", "Si", "Si", "Si", "Si", "Si", "Ge", "Ge", "Ge", "Ge", "Ge", "Si", "Si", "Si", "Si", "Si", "Ge", "Ge", "Ge", "Ge", "Ge", "Si", "Si", "Si", "Si", "Si", "Ge", "Ge", "Ge", "Ge", "Ge", "Si", "Si", "Si", "Si", "Si", "Ge", "Ge", "Ge", "Ge", "Ge", "Si", "Si", "Si", "Si", "Si", "Ge", "Ge", "Ge", "Ge", "Ge", "Si", "Si", "Si", "Si", "Si", "Rh", "Ge", "Rh", "Ge", "Ge", "Ge", "Rh", "Rh", "Si", "Si", "Si", "Ge", "Rh", "Rh", "Rh", "Rh", "Rh", "In", "In", "In", "In", "In", "In", "In", "In", "Rh", "Rh", "Rh", "Rh", "Rh", "Rh", "Rh", "Rh", "In", "In", "In", "In", "In", "In", "In", "In", "Rh", "Rh", "Rh", "Rh", "Rh", "Rh", "Rh", "Rh", "In", "In", "In", "In", "In", "In", "In", "In", "Rh", "Rh", "Rh", "Rh", "Rh", "Rh", "Rh", "Rh"], "cartesian_positions_angstrom": [[0.454, 3.816, -15.25], [-1.62, 9.696, -15.296], [2.435, 7.713, -15.152], [-0.509, 6.718, -15.238], [-2.484, 2.829, -15.077], [-6.335, 4.769, -15.237], [-4.446, 8.635, -15.091], [-3.468, 5.774, -15.026], [0.032, 8.852, -13.468], [-0.062, 1.745, -13.205], [-4.458, 10.331, -12.904], [-5.182, 5.302, -12.816], [1.632, 3.676, -12.776], [0.292, 5.889, -12.612], [-1.59, 7.379, -12.555], [-2.553, 5.1, -12.495], [-4.202, 3.176, -12.451], [1.818, 7.891, -12.327], [-0.716, 3.795, -12.269], [-3.922, 7.669, -12.304], [-6.754, 3.851, -12.004], [-1.969, 9.545, -11.483], [-2.212, 2.194, -11.443], [-4.255, 9.381, -10.635], [-3.901, 6.019, -10.555], [0.122, 1.581, -10.487], [0.039, 6.358, -10.231], [-0.052, 8.872, -10.073], [-2.064, 9.762, -9.079], [-1.934, 1.964, -9.072], [-5.827, 5.94, -9.094], [-2.001, 5.909, -9.045], [1.981, 5.885, -8.936], [-5.858, 3.929, -7.725], [-1.965, 3.929, -7.675], [-2.035, 7.842, -7.607], [-5.898, 7.827, -7.605], [2.038, 7.878, -7.604], [-0.003, 7.844, -6.267], [-3.927, 3.916, -6.273], [-3.952, 7.838, -6.209], [0.067, 0.01, -6.243], [-0.029, 3.92, -6.245], [-3.921, 1.96, -4.852], [-3.921, 5.881, -4.852], [-3.921, 9.802, -4.852], [0.0, 1.96, -4.852], [0.0, 5.881, -4.852], [1.96, 5.881, -3.465], [-1.96, 1.96, -3.465], [-1.96, 5.881, -3.465], [-1.96, 9.802, -3.465], [-5.881, 5.881, -3.465], [1.96, 7.841, -2.079], [-1.96, 3.921, -2.079], [-1.96, 7.841, -2.079], [-5.881, 3.921, -2.079], [1.96, 3.921, -2.079], [-3.921, 7.841, -0.693], [0.0, 0.0, -0.693], [0.0, 3.921, -0.693], [0.0, 7.841, -0.693], [-3.921, 3.921, -0.693], [-3.921, 9.802, 0.693], [0.0, 1.96, 0.693], [0.0, 5.881, 0.693], [-3.921, 1.96, 0.693], [-3.921, 5.881, 0.693], [-1.96, 5.881, 2.079], [-1.96, 9.802, 2.079], [-5.881, 5.881, 2.079], [1.96, 5.881, 2.079], [-1.96, 1.96, 2.079], [-1.96, 7.841, 3.465], [-5.881, 3.921, 3.465], [1.96, 3.921, 3.465], [1.96, 7.841, 3.465], [-1.96, 3.921, 3.465], [0.0, 3.921, 4.852], [0.0, 7.841, 4.852], [-3.921, 3.921, 4.852], [-3.921, 7.841, 4.852], [0.0, 0.0, 4.852], [0.029, 5.881, 6.227], [-3.913, 1.965, 6.258], [-3.956, 5.882, 6.24], [-3.886, 9.8, 6.239], [-0.024, 1.949, 6.26], [-1.961, 5.889, 7.574], [2.001, 5.89, 7.622], [-1.944, 9.78, 7.669], [-5.916, 5.917, 7.677], [-1.977, 1.926, 7.689], [-1.932, 3.948, 8.952], [-1.948, 7.778, 9.008], [-5.929, 3.926, 9.047], [1.924, 3.978, 9.064], [1.876, 7.796, 9.088], [-3.932, 4.263, 10.324], [-3.903, 7.695, 10.393], [-0.077, 0.125, 10.442], [-0.086, 7.145, 10.424], [0.061, 4.734, 10.463], [-1.923, 3.711, 11.474], [-3.622, 9.849, 11.611], [-3.837, 5.908, 11.959], [-0.565, 1.809, 12.169], [-3.564, 2.029, 12.354], [1.934, 6.842, 12.727], [-0.373, 7.509, 12.751], [0.555, 4.755, 12.78], [-5.523, 7.16, 12.951], [-2.768, 7.772, 13.004], [-1.706, 5.475, 13.024], [-5.505, 4.426, 13.02], [-1.842, 9.906, 13.322], [-4.635, 9.114, 13.877], [-3.233, 3.923, 14.039], [1.897, 8.847, 14.076], [0.774, 1.975, 14.158], [3.822, 7.674, 15.638], [0.768, 6.796, 15.633], [-0.197, 9.737, 15.73], [-1.174, 2.958, 15.78], [-2.149, 5.831, 15.815], [1.808, 3.89, 15.822], [-5.057, 4.89, 15.854], [-2.99, 8.714, 15.877], [0.809, 1.894, 17.436], [-2.121, 10.724, 17.514], [-3.115, 3.856, 17.473], [1.797, 8.728, 17.401], [2.775, 5.852, 17.409], [-4.058, 6.809, 17.564], [-1.106, 7.755, 17.493], [-0.153, 4.886, 17.466], [1.796, 3.87, 19.158], [-5.065, 4.84, 19.186], [-2.109, 5.811, 19.198], [-1.143, 2.875, 19.137], [3.751, 7.785, 19.151], [-3.1, 8.775, 19.19], [-0.141, 9.732, 19.154], [0.85, 6.804, 19.171], [0.825, 1.903, 20.848], [-2.109, 10.719, 20.868], [-3.102, 3.851, 20.864], [1.806, 8.762, 20.854], [2.783, 5.813, 20.874], [-4.084, 6.805, 20.867], [-1.124, 7.785, 20.858], [-0.145, 4.839, 20.862], [1.81, 3.853, 22.573], [-5.059, 4.842, 22.577], [-2.123, 5.832, 22.549], [-1.128, 2.881, 22.531], [3.769, 7.776, 22.531], [-3.086, 8.757, 22.566], [-0.159, 9.738, 22.566], [0.825, 6.807, 22.567], [0.787, 1.853, 24.246], [-2.165, 10.709, 24.318], [-3.061, 3.857, 24.226], [1.855, 8.785, 24.23], [2.817, 5.847, 24.246], [-4.041, 6.812, 24.309], [-1.142, 7.778, 24.293], [-0.184, 4.834, 24.25]]}, "structure_relaxed_in_r2scan": {"lattice_angstrom": [[3.921, 7.841, 0.0], [-7.841, 3.921, 0.0], [-4.553, -1.883, 41.107]], "species": ["In", "In", "In", "In", "In", "In", "In", "In", "Rh", "Rh", "Rh", "Rh", "Si", "Rh", "Si", "Rh", "Si", "Si", "Si", "Rh", "Si", "Rh", "Rh", "Ge", "Ge", "Ge", "Ge", "Ge", "Si", "Si", "Si", "Si", "Si", "Ge", "Ge", "Ge", "Ge", "Ge", "Si", "Si", "Si", "Si", "Si", "Ge", "Ge", "Ge", "Ge", "Ge", "Si", "Si", "Si", "Si", "Si", "Ge", "Ge", "Ge", "Ge", "Ge", "Si", "Si", "Si", "Si", "Si", "Ge", "Ge", "Ge", "Ge", "Ge", "Si", "Si", "Si", "Si", "Si", "Ge", "Ge", "Ge", "Ge", "Ge", "Si", "Si", "Si", "Si", "Si", "Ge", "Ge", "Ge", "Ge", "Ge", "Si", "Si", "Si", "Si", "Si", "Ge", "Ge", "Ge", "Ge", "Ge", "Si", "Si", "Si", "Si", "Si", "Rh", "Ge", "Rh", "Ge", "Ge", "Ge", "Rh", "Rh", "Si", "Si", "Si", "Ge", "Rh", "Rh", "Rh", "Rh", "Rh", "In", "In", "In", "In", "In", "In", "In", "In", "Rh", "Rh", "Rh", "Rh", "Rh", "Rh", "Rh", "Rh", "In", "In", "In", "In", "In", "In", "In", "In", "Rh", "Rh", "Rh", "Rh", "Rh", "Rh", "Rh", "Rh", "In", "In", "In", "In", "In", "In", "In", "In", "Rh", "Rh", "Rh", "Rh", "Rh", "Rh", "Rh", "Rh"], "cartesian_positions_angstrom": [[0.473, 3.832, -15.19], [-1.59, 9.683, -15.268], [2.462, 7.72, -15.136], [-0.484, 6.72, -15.222], [-2.432, 2.816, -15.012], [-6.329, 4.778, -15.202], [-4.408, 8.634, -15.09], [-3.445, 5.765, -15.031], [0.028, 8.847, -13.419], [-0.108, 1.778, -13.255], [-4.44, 10.316, -12.915], [-5.191, 5.261, -12.793], [1.622, 3.663, -12.66], [0.286, 5.882, -12.645], [-1.616, 7.35, -12.602], [-2.547, 5.048, -12.513], [-4.22, 3.158, -12.402], [1.816, 7.833, -12.307], [-0.685, 3.782, -12.15], [-3.927, 7.643, -12.292], [-6.797, 3.867, -11.976], [-1.986, 9.534, -11.502], [-2.211, 2.155, -11.437], [-4.25, 9.356, -10.614], [-3.891, 5.999, -10.537], [0.129, 1.644, -10.498], [0.038, 6.392, -10.232], [-0.067, 8.89, -10.05], [-2.091, 9.753, -9.076], [-1.968, 1.988, -9.047], [-5.826, 5.936, -9.071], [-1.994, 5.894, -9.04], [1.967, 5.884, -8.935], [-5.877, 3.92, -7.72], [-1.975, 3.934, -7.657], [-2.03, 7.832, -7.607], [-5.884, 7.829, -7.595], [2.029, 7.878, -7.609], [-0.005, 7.84, -6.261], [-3.935, 3.919, -6.265], [-3.943, 7.836, -6.201], [0.054, 0.011, -6.238], [-0.024, 3.918, -6.242], [-3.921, 1.96, -4.852], [-3.921, 5.881, -4.852], [-3.921, 9.802, -4.852], [0.0, 1.96, -4.852], [0.0, 5.881, -4.852], [1.96, 5.881, -3.465], [-1.96, 1.96, -3.465], [-1.96, 5.881, -3.465], [-1.96, 9.802, -3.465], [-5.881, 5.881, -3.465], [1.96, 7.841, -2.079], [-1.96, 3.921, -2.079], [-1.96, 7.841, -2.079], [-5.881, 3.921, -2.079], [1.96, 3.921, -2.079], [-3.921, 7.841, -0.693], [0.0, 0.0, -0.693], [0.0, 3.921, -0.693], [0.0, 7.841, -0.693], [-3.921, 3.921, -0.693], [-3.921, 9.802, 0.693], [0.0, 1.96, 0.693], [0.0, 5.881, 0.693], [-3.921, 1.96, 0.693], [-3.921, 5.881, 0.693], [-1.96, 5.881, 2.079], [-1.96, 9.802, 2.079], [-5.881, 5.881, 2.079], [1.96, 5.881, 2.079], [-1.96, 1.96, 2.079], [-1.96, 7.841, 3.465], [-5.881, 3.921, 3.465], [1.96, 3.921, 3.465], [1.96, 7.841, 3.465], [-1.96, 3.921, 3.465], [0.0, 3.921, 4.852], [0.0, 7.841, 4.852], [-3.921, 3.921, 4.852], [-3.921, 7.841, 4.852], [0.0, 0.0, 4.852], [0.028, 5.88, 6.229], [-3.921, 1.964, 6.252], [-3.946, 5.883, 6.239], [-3.898, 9.799, 6.234], [-0.022, 1.949, 6.26], [-1.954, 5.9, 7.575], [1.999, 5.881, 7.619], [-1.955, 9.773, 7.655], [-5.902, 5.912, 7.662], [-1.984, 1.925, 7.675], [-1.914, 3.947, 8.954], [-1.953, 7.783, 9.02], [-5.919, 3.917, 9.03], [1.925, 3.967, 9.071], [1.854, 7.793, 9.074], [-3.921, 4.246, 10.299], [-3.904, 7.675, 10.398], [-0.077, 0.102, 10.408], [-0.087, 7.122, 10.42], [0.045, 4.718, 10.43], [-1.922, 3.697, 11.496], [-3.584, 9.83, 11.577], [-3.834, 5.885, 11.977], [-0.584, 1.763, 12.148], [-3.55, 2.022, 12.312], [1.951, 6.863, 12.756], [-0.356, 7.501, 12.761], [0.597, 4.775, 12.774], [-5.554, 7.106, 12.943], [-2.749, 7.747, 12.975], [-1.666, 5.475, 13.021], [-5.541, 4.404, 13.002], [-1.805, 9.862, 13.285], [-4.614, 9.07, 13.797], [-3.232, 3.938, 14.034], [1.892, 8.856, 14.114], [0.731, 1.98, 14.169], [3.804, 7.694, 15.66], [0.775, 6.812, 15.644], [-0.208, 9.748, 15.704], [-1.181, 2.966, 15.788], [-2.143, 5.843, 15.801], [1.809, 3.921, 15.78], [-5.073, 4.892, 15.822], [-3.006, 8.757, 15.831], [0.816, 1.923, 17.426], [-2.126, 10.737, 17.496], [-3.128, 3.876, 17.461], [1.79, 8.757, 17.421], [2.775, 5.862, 17.432], [-4.074, 6.831, 17.518], [-1.111, 7.775, 17.474], [-0.146, 4.886, 17.449], [1.797, 3.881, 19.16], [-5.069, 4.856, 19.174], [-2.116, 5.824, 19.18], [-1.138, 2.892, 19.131], [3.754, 7.798, 19.141], [-3.101, 8.784, 19.184], [-0.154, 9.748, 19.154], [0.843, 6.81, 19.167], [0.823, 1.912, 20.842], [-2.115, 10.736, 20.869], [-3.1, 3.869, 20.853], [1.804, 8.775, 20.842], [2.781, 5.824, 20.866], [-4.082, 6.81, 20.867], [-1.134, 7.788, 20.839], [-0.153, 4.85, 20.85], [1.807, 3.87, 22.559], [-5.05, 4.848, 22.557], [-2.117, 5.844, 22.552], [-1.129, 2.896, 22.524], [3.76, 7.782, 22.523], [-3.089, 8.764, 22.555], [-0.163, 9.747, 22.548], [0.824, 6.81, 22.562], [0.809, 1.861, 24.208], [-2.16, 10.715, 24.284], [-3.078, 3.86, 24.229], [1.843, 8.793, 24.224], [2.826, 5.838, 24.266], [-4.04, 6.828, 24.29], [-1.134, 7.81, 24.272], [-0.181, 4.855, 24.252]]}}, {"contact_face": "(111)", "contact_strains_percent": [3.8, -0.1], "area_angstrom2": 92.2, "formula": "Ge52In30Rh36Si54", "electron_barrier_eV": 0.77, "hole_barrier_eV": 0.27, "interface_energy_J_per_m2": 0.27, "rough_electron_barriers_at_the_semiconductors_upper_and_lower_faces_from_the_field_in_its_middle_eV": [0.85, 0.68], "k_mesh": [4, 2, 1], "largest_force_eV_per_angstrom": 0.043, "relaxation_settled": true, "thickest_mixed_layer_angstrom": 0.9, "contact_atoms": 66, "contact_atoms_over_3.6_angstrom_from_the_semiconductors": 35, "structure_from_the_learned_potential": {"lattice_angstrom": [[-7.841, 0.0, 0.0], [-3.921, -11.762, 0.0], [3.173, 0.491, 36.266]], "species": ["In", "In", "In", "In", "In", "Rh", "Rh", "Rh", "Rh", "Rh", "In", "In", "In", "In", "In", "Rh", "Rh", "Rh", "Rh", "Rh", "Si", "Si", "Si", "Si", "Si", "Rh", "Ge", "Ge", "Ge", "Ge", "Ge", "Ge", "Si", "Si", "Si", "Si", "Si", "Si", "Ge", "Ge", "Ge", "Ge", "Ge", "Ge", "Si", "Si", "Si", "Si", "Si", "Si", "Ge", "Ge", "Ge", "Ge", "Ge", "Ge", "Si", "Si", "Si", "Si", "Si", "Si", "Ge", "Ge", "Ge", "Ge", "Ge", "Ge", "Si", "Si", "Si", "Si", "Si", "Si", "Ge", "Ge", "Ge", "Ge", "Ge", "Ge", "Si", "Si", "Si", "Si", "Si", "Si", "Ge", "Ge", "Ge", "Ge", "Ge", "Ge", "Si", "Si", "Si", "Si", "Si", "Si", "Ge", "Ge", "Ge", "Ge", "Ge", "Ge", "Si", "Si", "Si", "Si", "Si", "Si", "Ge", "Ge", "Ge", "Ge", "Ge", "Ge", "Si", "Si", "Si", "Si", "Si", "Si", "Ge", "Ge", "Ge", "Ge", "Si", "Rh", "Rh", "Rh", "Rh", "Rh", "In", "In", "In", "In", "In", "Rh", "Rh", "Rh", "Rh", "Rh", "In", "In", "In", "In", "In", "Rh", "Rh", "Rh", "Rh", "Rh", "In", "In", "In", "In", "In", "Rh", "Rh", "Rh", "Rh", "Rh", "In", "In", "In", "In", "In", "Rh", "Rh", "Rh", "Rh", "Rh"], "cartesian_positions_angstrom": [[-7.411, -9.517, -15.489], [-3.448, -2.493, -15.423], [-7.409, -0.118, -15.454], [-7.382, -4.791, -15.404], [-3.486, -7.178, -15.434], [-4.83, -9.57, -14.504], [-0.794, -2.42, -14.437], [-4.705, -4.826, -14.38], [-4.692, -0.148, -14.393], [-8.626, -7.176, -14.337], [-10.015, -9.562, -13.894], [-6.033, -2.322, -13.57], [-2.115, -4.999, -13.489], [-6.05, -7.035, -13.476], [-2.109, -0.159, -13.469], [-3.241, -2.658, -12.666], [-7.218, -9.477, -12.686], [-7.194, -4.552, -12.646], [-3.374, -7.442, -12.602], [-7.276, -0.019, -12.563], [-4.84, -9.275, -12.186], [-8.726, -2.818, -12.12], [-8.83, -11.633, -12.117], [-4.807, -4.376, -12.043], [-8.736, -7.583, -11.999], [-9.712, -9.581, -11.252], [-7.851, -5.813, -10.599], [-3.943, -6.094, -10.577], [-3.881, -1.562, -10.528], [-7.854, -1.389, -10.376], [-7.544, -10.338, -10.381], [-3.97, -10.533, -10.3], [-1.98, -5.782, -9.177], [-5.907, -6.007, -9.165], [-5.858, -1.936, -9.137], [-1.987, -1.783, -9.013], [-9.747, -9.816, -8.945], [-5.788, -9.918, -8.853], [-5.888, -3.973, -7.772], [-1.987, -3.862, -7.728], [-9.798, -7.754, -7.69], [-5.882, -7.845, -7.636], [-5.842, -0.043, -7.616], [-1.961, -0.026, -7.433], [-7.858, -7.84, -6.255], [-7.846, -3.915, -6.312], [-3.904, -7.832, -6.256], [-3.943, -3.914, -6.3], [-3.948, -0.004, -6.174], [0.053, -0.01, -6.198], [-7.841, -5.881, -4.852], [-7.841, -1.96, -4.852], [-3.921, -5.881, -4.852], [-3.921, -1.96, -4.852], [-7.841, -9.802, -4.852], [-3.921, -9.802, -4.852], [-5.881, -9.802, -3.465], [-5.881, -5.881, -3.465], [-9.802, -9.802, -3.465], [-1.96, -5.881, -3.465], [-1.96, -1.96, -3.465], [-5.881, -1.96, -3.465], [-5.881, -7.841, -2.079], [-5.881, -3.921, -2.079], [-9.802, -7.841, -2.079], [-1.96, -3.921, -2.079], [-5.881, -11.762, -2.079], [-9.802, -11.762, -2.079], [-3.921, -11.762, -0.693], [-3.921, -7.841, -0.693], [-7.841, -11.762, -0.693], [-7.841, -7.841, -0.693], [-7.841, -3.921, -0.693], [-3.921, -3.921, -0.693], [-3.921, -9.802, 0.693], [-3.921, -5.881, 0.693], [-7.841, -9.802, 0.693], [-7.841, -5.881, 0.693], [-7.841, -1.96, 0.693], [-3.921, -1.96, 0.693], [-5.881, -1.96, 2.079], [-9.802, -9.802, 2.079], [-1.96, -1.96, 2.079], [-5.881, -9.802, 2.079], [-5.881, -5.881, 2.079], [-1.96, -5.881, 2.079], [-9.802, -11.762, 3.465], [-9.802, -7.841, 3.465], [-5.881, -11.762, 3.465], [-5.881, -7.841, 3.465], [-5.881, -3.921, 3.465], [-1.96, -3.921, 3.465], [-3.921, -3.921, 4.852], [-7.841, -11.762, 4.852], [-7.841, -3.921, 4.852], [-3.921, -11.762, 4.852], [-3.921, -7.841, 4.852], [-7.841, -7.841, 4.852], [-3.884, -1.962, 6.159], [-7.824, -9.812, 6.279], [-7.897, -1.962, 6.195], [-3.93, -9.805, 6.286], [-3.903, -5.872, 6.278], [-7.851, -5.879, 6.285], [-5.87, -1.966, 7.417], [-2.002, -1.966, 7.622], [-9.792, -9.883, 7.677], [-5.871, -5.803, 7.675], [-5.883, -9.732, 7.741], [-9.803, -5.954, 7.738], [-5.893, -3.739, 8.946], [-5.892, -0.192, 8.942], [-5.923, -11.777, 9.059], [-2.002, -3.919, 9.063], [-9.789, -7.994, 9.127], [-5.87, -7.691, 9.126], [-7.896, -0.733, 10.295], [-7.895, -3.204, 10.304], [-3.984, -3.59, 10.433], [-3.983, -0.351, 10.428], [-3.928, -8.025, 10.554], [-7.85, -7.657, 10.558], [-2.988, -6.232, 11.845], [-6.911, -9.469, 11.819], [-10.824, -11.054, 11.934], [-6.895, -4.641, 11.951], [-3.038, -1.972, 11.957], [-8.482, -1.968, 12.336], [-4.46, -9.168, 12.525], [-8.374, -6.527, 12.54], [-4.47, -4.33, 12.578], [-8.4, -11.361, 12.564], [-5.769, -1.967, 13.385], [-5.655, -6.797, 13.438], [-9.586, -8.892, 13.416], [-5.654, -11.457, 13.516], [-1.723, -4.242, 13.538], [-3.093, -1.97, 14.273], [-3.056, -6.636, 14.335], [-6.988, -9.054, 14.298], [-10.897, -11.415, 14.38], [-6.963, -4.287, 14.401], [-8.268, -1.972, 15.325], [-4.331, -9.038, 15.31], [-8.247, -6.656, 15.334], [-4.336, -4.323, 15.361], [-8.27, -11.381, 15.333], [-5.621, -11.402, 16.279], [-9.561, -9.014, 16.223], [-5.618, -6.676, 16.258], [-1.691, -4.307, 16.312], [-5.635, -1.974, 16.243], [-6.923, -9.031, 17.066], [-2.992, -6.667, 17.162], [-6.904, -4.326, 17.193], [-3.0, -1.974, 17.149], [-10.838, -11.385, 17.17], [-8.204, -1.974, 18.097], [-8.208, -11.386, 18.059], [-4.297, -9.026, 18.044], [-8.203, -6.672, 18.078], [-4.272, -4.326, 18.111], [-5.572, -11.39, 19.008], [-9.519, -9.026, 18.952], [-5.568, -6.676, 19.017], [-1.64, -4.323, 19.043], [-5.568, -1.978, 18.996], [-6.842, -4.346, 19.943], [-2.934, -1.957, 19.898], [-10.784, -11.393, 19.917], [-6.897, -9.037, 19.738], [-2.94, -6.666, 19.934]]}, "structure_relaxed_in_r2scan": {"lattice_angstrom": [[-7.841, 0.0, 0.0], [-3.921, -11.762, 0.0], [3.272, 0.426, 36.241]], "species": ["In", "In", "In", "In", "In", "Rh", "Rh", "Rh", "Rh", "Rh", "In", "In", "In", "In", "In", "Rh", "Rh", "Rh", "Rh", "Rh", "Si", "Si", "Si", "Si", "Si", "Rh", "Ge", "Ge", "Ge", "Ge", "Ge", "Ge", "Si", "Si", "Si", "Si", "Si", "Si", "Ge", "Ge", "Ge", "Ge", "Ge", "Ge", "Si", "Si", "Si", "Si", "Si", "Si", "Ge", "Ge", "Ge", "Ge", "Ge", "Ge", "Si", "Si", "Si", "Si", "Si", "Si", "Ge", "Ge", "Ge", "Ge", "Ge", "Ge", "Si", "Si", "Si", "Si", "Si", "Si", "Ge", "Ge", "Ge", "Ge", "Ge", "Ge", "Si", "Si", "Si", "Si", "Si", "Si", "Ge", "Ge", "Ge", "Ge", "Ge", "Ge", "Si", "Si", "Si", "Si", "Si", "Si", "Ge", "Ge", "Ge", "Ge", "Ge", "Ge", "Si", "Si", "Si", "Si", "Si", "Si", "Ge", "Ge", "Ge", "Ge", "Ge", "Ge", "Si", "Si", "Si", "Si", "Si", "Si", "Ge", "Ge", "Ge", "Ge", "Si", "Rh", "Rh", "Rh", "Rh", "Rh", "In", "In", "In", "In", "In", "Rh", "Rh", "Rh", "Rh", "Rh", "In", "In", "In", "In", "In", "Rh", "Rh", "Rh", "Rh", "Rh", "In", "In", "In", "In", "In", "Rh", "Rh", "Rh", "Rh", "Rh", "In", "In", "In", "In", "In", "Rh", "Rh", "Rh", "Rh", "Rh"], "cartesian_positions_angstrom": [[-7.44, -9.47, -15.484], [-3.476, -2.443, -15.437], [-7.415, -0.075, -15.414], [-7.428, -4.752, -15.401], [-3.526, -7.133, -15.409], [-4.846, -9.535, -14.509], [-0.808, -2.385, -14.449], [-4.747, -4.75, -14.411], [-4.671, -0.129, -14.328], [-8.645, -7.182, -14.347], [-10.024, -9.584, -13.87], [-6.034, -2.316, -13.587], [-2.146, -5.012, -13.482], [-6.047, -7.001, -13.487], [-2.067, -0.139, -13.475], [-3.234, -2.671, -12.711], [-7.214, -9.485, -12.721], [-7.191, -4.54, -12.674], [-3.378, -7.483, -12.619], [-7.181, -0.067, -12.534], [-4.894, -9.226, -12.167], [-8.738, -2.82, -12.129], [-8.74, -11.656, -12.029], [-4.805, -4.37, -12.044], [-8.734, -7.576, -11.998], [-9.677, -9.589, -11.247], [-7.843, -5.807, -10.601], [-3.95, -6.09, -10.583], [-3.867, -1.664, -10.525], [-7.859, -1.447, -10.368], [-7.531, -10.167, -10.352], [-3.954, -10.513, -10.337], [-1.978, -5.77, -9.174], [-5.901, -6.024, -9.154], [-5.85, -1.968, -9.12], [-1.98, -1.795, -8.986], [-9.749, -9.796, -8.928], [-5.738, -9.941, -8.831], [-5.885, -3.992, -7.757], [-1.989, -3.867, -7.707], [-9.798, -7.742, -7.688], [-5.883, -7.851, -7.626], [-5.849, -0.046, -7.632], [-1.97, -0.044, -7.42], [-7.859, -7.848, -6.252], [-7.843, -3.92, -6.304], [-3.9, -7.83, -6.254], [-3.944, -3.914, -6.289], [-3.961, -0.002, -6.171], [0.056, -0.013, -6.195], [-7.841, -5.881, -4.852], [-7.841, -1.96, -4.852], [-3.921, -5.881, -4.852], [-3.921, -1.96, -4.852], [-7.841, -9.802, -4.852], [-3.921, -9.802, -4.852], [-5.881, -9.802, -3.465], [-5.881, -5.881, -3.465], [-9.802, -9.802, -3.465], [-1.96, -5.881, -3.465], [-1.96, -1.96, -3.465], [-5.881, -1.96, -3.465], [-5.881, -7.841, -2.079], [-5.881, -3.921, -2.079], [-9.802, -7.841, -2.079], [-1.96, -3.921, -2.079], [-5.881, -11.762, -2.079], [-9.802, -11.762, -2.079], [-3.921, -11.762, -0.693], [-3.921, -7.841, -0.693], [-7.841, -11.762, -0.693], [-7.841, -7.841, -0.693], [-7.841, -3.921, -0.693], [-3.921, -3.921, -0.693], [-3.921, -9.802, 0.693], [-3.921, -5.881, 0.693], [-7.841, -9.802, 0.693], [-7.841, -5.881, 0.693], [-7.841, -1.96, 0.693], [-3.921, -1.96, 0.693], [-5.881, -1.96, 2.079], [-9.802, -9.802, 2.079], [-1.96, -1.96, 2.079], [-5.881, -9.802, 2.079], [-5.881, -5.881, 2.079], [-1.96, -5.881, 2.079], [-9.802, -11.762, 3.465], [-9.802, -7.841, 3.465], [-5.881, -11.762, 3.465], [-5.881, -7.841, 3.465], [-5.881, -3.921, 3.465], [-1.96, -3.921, 3.465], [-3.921, -3.921, 4.852], [-7.841, -11.762, 4.852], [-7.841, -3.921, 4.852], [-3.921, -11.762, 4.852], [-3.921, -7.841, 4.852], [-7.841, -7.841, 4.852], [-3.867, -1.961, 6.16], [-7.825, -9.814, 6.269], [-7.886, -1.961, 6.217], [-3.929, -9.799, 6.276], [-3.906, -5.869, 6.268], [-7.85, -5.883, 6.276], [-5.838, -1.964, 7.426], [-2.003, -1.963, 7.639], [-9.791, -9.878, 7.657], [-5.871, -5.804, 7.656], [-5.884, -9.719, 7.716], [-9.806, -5.963, 7.715], [-5.884, -3.751, 8.943], [-5.885, -0.173, 8.939], [-5.922, -11.74, 9.056], [-1.997, -3.947, 9.062], [-9.806, -7.995, 9.114], [-5.887, -7.684, 9.114], [-7.889, -0.681, 10.287], [-7.885, -3.244, 10.296], [-3.981, -3.74, 10.462], [-3.983, -0.192, 10.457], [-3.942, -8.036, 10.549], [-7.863, -7.64, 10.551], [-3.028, -6.232, 11.837], [-6.952, -9.468, 11.811], [-10.87, -11.036, 11.957], [-6.94, -4.649, 11.97], [-3.102, -1.965, 11.846], [-8.564, -1.956, 12.274], [-4.518, -9.19, 12.557], [-8.43, -6.493, 12.571], [-4.552, -4.399, 12.632], [-8.485, -11.287, 12.621], [-5.786, -1.972, 13.402], [-5.688, -6.801, 13.443], [-9.617, -8.878, 13.418], [-5.692, -11.461, 13.512], [-1.759, -4.226, 13.521], [-3.107, -1.968, 14.189], [-3.07, -6.621, 14.341], [-7.007, -9.059, 14.304], [-10.924, -11.428, 14.409], [-6.992, -4.292, 14.432], [-8.287, -1.968, 15.285], [-4.342, -9.03, 15.312], [-8.251, -6.652, 15.338], [-4.343, -4.315, 15.368], [-8.276, -11.366, 15.354], [-5.616, -11.41, 16.267], [-9.569, -8.971, 16.212], [-5.618, -6.697, 16.25], [-1.686, -4.284, 16.29], [-5.637, -1.956, 16.215], [-6.919, -9.035, 17.074], [-2.982, -6.646, 17.159], [-6.893, -4.318, 17.194], [-2.986, -1.962, 17.127], [-10.822, -11.362, 17.176], [-8.169, -1.945, 18.066], [-8.187, -11.396, 18.078], [-4.274, -9.004, 18.041], [-8.187, -6.653, 18.076], [-4.255, -4.301, 18.094], [-5.523, -11.376, 19.01], [-9.483, -9.015, 18.941], [-5.529, -6.675, 19.006], [-1.6, -4.304, 19.016], [-5.528, -1.983, 18.979], [-6.794, -4.373, 19.936], [-2.88, -1.941, 19.875], [-10.71, -11.398, 19.928], [-6.868, -9.024, 19.745], [-2.884, -6.628, 19.924]]}}], "notes_on_the_results": {"notes": ["in 1 of its 2 cells the two crystals have mixed, so the interface isn't abrupt: the barrier there is that of the mixed layer found, and not of the contact's own crystal and face, and the interface energy includes the heat of that reaction, as far as this thin cell and short search let it go", "the search could add or remove atoms at the chemical potentials given, as if from a reservoir, and the interface energy includes what that gained; had the two crystals been their only source, with pure elements left over, the same cells would give 0.54 J/m², or less if those elements reacted in turn"]}, "run_times": ["structure search with the learned potential PET-MAD, 4 runs (168 to 176 atoms): 550 to 816 s each on 16 vCPUs (AMD EPYC, Intel Xeon).", "r²SCAN relaxation in our DFT code, 2 runs (168 to 172 atoms): 168 to 226 s each on 16 vCPUs (AMD EPYC).", "r²SCAN single point in our DFT code (168 atoms): 429 s on 60 vCPUs (AMD EPYC).", "r²SCAN single point in our DFT code (172 atoms): 236 s on 16 vCPUs (Intel Xeon)."]}